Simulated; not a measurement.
{"formula": "Ca4MgSi2N6", "space_group": "Fddd", "property": "point defect", "of": {"defect": "Ca vacancy", "site": ["Ca", "16g", 0.125, 0.125, 0.4729]}, "method": {"name": "r²SCAN supercell at one k-point, searched from several starting structures in PBEsol, corrected for its size, and set against HSE06's band edges", "program": "VASP 6.6.1, with our DFT code for the band edges and the permittivity, and pydefect 0.10.1 for the correction", "known_error": "This sort of defect wasn't checked systematically, but donors' levels deeper than 0.1 eV were 0.4 eV from measured ones on average, and anion vacancies' 0.6 eV, and localised holes were up to 0.8 eV too deep; formation energies were 0.5 eV off for Schottky and Frenkel pairs, nearly all in halides, and a like calculation of neutral oxygen vacancies was 0.8 eV off."}, "notes": ["At a charge of 0 or above, the vacancy's holes can bond the anions around it in many ways. So further starting structures brought those anions together, or moved one towards the empty site. The most promising new structures, if any, were also relaxed in r²SCAN, and count where it finds them clearly lower. A still lower one isn't ruled out.", "The remaining notes are on the crystal's structure and ground state.", "The gap in r²SCAN is typically 20 to 30% too narrow, by our tests."], "caution": "Some of these results are doubtful; see the notes after them.", "values": {"host_band_gap_eV": 3.65, "stable_charges": [0, -1, -2], "further_charges_may_be_stable": true, "transition_levels": [{"charges": "0/-1", "above_valence_band_eV": null, "below_conduction_band_eV": null}, {"charges": "-1/-2", "above_valence_band_eV": 0.6, "below_conduction_band_eV": 3.04, "kind": "hole localised at the defect"}], "formation_energy_with_fermi_level_at_valence_band_top_eV": {"0": null, "-1": 4.89, "-2": 5.5}, "formation_energy_with_fermi_level_in_mid_gap_eV": 1.85, "growth_for_these_energies": {"favours_the_defect": "most", "chemical_potentials_from_elements_at_0_K_eV": {"Ca": -1.33}, "in_equilibrium_with": ["N₂ gas at 1000 K and 1 bar", "solid CaSiN₂ from our own calculations", "solid CaMg₃SiN₄ from the Materials Project"]}, "opposite_growth": {"chemical_potentials_from_elements_at_0_K_eV": {"Ca": -0.3}, "in_equilibrium_with": ["solid Ca₅Si₂N₆ from the Materials Project", "solid CaMg₃SiN₄ from the Materials Project", "solid CaMgSi from the Materials Project"], "adds_to_formation_energy_eV": 1.03}, "unpaired_electrons": {"-1": 1, "-2": 0}, "capture_of_a_carrier": {"charge_before": -1, "captures": "electron", "zero_phonon_line_eV": 3.04, "relaxation_energy_eV": 0.57, "mean_phonon_energy_meV": 69, "huang_rhys_factor": 8.3, "classical_barrier_to_nonradiative_capture_eV": 2.67, "emission_peak_if_radiative_eV": 2.47, "emission_width_at_300_K_eV": 0.5}}, "structure": {"origin_choice": 2, "cell": {"a": 7.559, "b": 9.624, "c": 19.273}, "sites": [["Ca", "16g", 0.125, 0.125, 0.2876], ["Ca", "16g", 0.125, 0.125, 0.4729], ["Mg", "8a", 0.125, 0.125, 0.125], ["Si", "16e", 0.4682, 0.125, 0.125], ["N", "16f", 0.125, 0.4852, 0.125], ["N", "32h", 0.0884, 0.371, 0.4481]], "relaxed_in": "r²SCAN", "starting_structure": "a guess, made by putting other elements into another crystal's structure, and relaxing or resizing it with learned potentials"}, "ground_state": {"method": "r²SCAN", "program": "our DFT code", "energy_above_hull_meV_per_atom": 0, "magnetic_order": "none"}, "notes_on_the_results": {"notes": ["Charges from +2 to −2 were calculated, in a supercell of 78 atoms whose images lie 9.6 Å apart. There, at one mean-value k-point, away from Γ, VASP relaxed 29 defect structures with PBEsol, and then, with r²SCAN, the best at each charge that the defect held. A relaxation stops, often at its first step in the second functional, once it is predicted to gain under 4 meV more in the first or 8 meV in the second, and that gain is counted. One that runs out of steps may have up to 50 meV left. The size correction (after Kumagai and Oba) uses a static permittivity of 13 to 35 by axis. Of two sites it is on the one that is lowest at a charge of −2, by 0.93 eV in PBEsol. Its other charges were started only there, and on another site its levels may differ.", "Aligned by the mean electrostatic potential, HSE06's valence-band top lies 0.52 eV below r²SCAN's, and its conduction-band bottom 0.07 eV above r²SCAN's, whose gap is 3.05 eV with the supercell's settings. Unless it is said below, a deep level stays put while those edges move, so its depth changes by that edge's shift.", "The level (0/−1) isn't given: a further hole may well be held like the one before it, but this method can't show how deeply. At the level (−1/−2) the hole is localised on and around one N (one with 3 Ca, 1 Mg and 1 Si neighbours). Its energy is taken from the orbital that it empties, in the distorted cell with that orbital filled, since r²SCAN would spread it out, and moves with the valence-band top from r²SCAN to HSE06. It isn't known whether the defect can turn positive.", "At a charge of −2, its 6 nearest N (at first 2.43 to 2.87 Å away) move about 0.15 Å outwards. At a charge of −1 the defect has the localised hole. 37% of its orbital is on one N, with 25% on another N nearby. The first N's bond to Si, of 1.70 Å, hardly changes, its bond to Mg, of 2.04 Å, lengthens by 0.03 Å, and its 3 bonds to Ca, of 2.34 to 2.41 Å, lengthen by 0.06 Å.", "At a charge of −1 the defect can capture an electron from the conduction-band bottom, which frees 3.04 eV. The atoms then move, by 1.4 amu^½ Å in mass-weighted distance, and give 0.57 eV to phonons, so the emission peaks at 2.47 eV. Of that relaxation, 0.28 eV is the correction for the cell's size, mostly for the ions' polarisation beyond it. The motion and its forces are only those within the cell. By the forces that set off that motion, the phonons' mean energy is 69 meV, and so the Huang–Rhys factor is 8.3. That makes the band 0.47 eV wide at half its height in the cold, and 0.50 eV at 300 K. The two states' parabolas cross 2.7 eV up, which is the classical barrier to capture without light. Any error in HSE06's gap passes into these energies. Stiff modes rule the phonons' mean energy, so the Huang–Rhys factor is a lower bound. In our tests in GaN, this method's emission peaks were 0.15 to 0.9 eV too low.", "With the Fermi level at the valence-band top, Mg on Ca's site and a distant vacancy of Mg together cost 0.6 eV less, so there this vacancy may turn into such a pair. By this method a hole also traps itself in the perfect crystal, by perhaps 0.16 eV, so no more than the rest of its depth binds it to the defect.", "These numbers aren't settled, and are only for information. With the Fermi level at the valence-band top, the formation energy came out at 4.86 eV or less at a charge of 0. A bound isn't a run's energy, but that of the next charge with a weakly bound carrier added.", "N₂ is taken as no richer than at 1000 K and 1 bar, and all else is at 0 K. With the Fermi level less than 0.90 eV below the conduction-band bottom its energy is below zero, so it would form until it had pushed the Fermi level back.", "HSE06 often makes so wide a gap too narrow, by a few tenths of an eV or, in the widest, by over 2 eV, so levels may lie further from one edge or both than is given, and one just inside the true gap may be missed. The edges' error also passes into the formation energies of charged states, and of those with a shallow or localised carrier."]}, "run_times": {"this_property": ["Our DFT code, r²SCAN single point (26 atoms, 32 k-points): 11 s on 4 vCPUs (AMD EPYC).", "Our DFT code, HSE06 single point with band energies (26 atoms, 3×3×3 k-mesh, bands at 4 k-points): 97 s on 16 vCPUs (AMD EPYC).", "Our DFT code, r²SCAN single point with band energies (26 atoms, 63 k-points, bands at 4 k-points): 18 s on 4 vCPUs (AMD EPYC).", "Our DFT code, r²SCAN DFPT Γ-point phonons, permittivity and Born charges with their ground state (26 atoms, 32 k-points, further k-points of its own for the field's response): 43 s on 16 vCPUs (AMD EPYC).", "pydefect, finite-size charge corrections, 30 runs: 2 to 10 s each on 4 vCPUs (AMD EPYC), summing to 1.8 min.", "Its runs, timed or not, include those on the perfect crystal, and any on an element, but not those behind its hull of competing phases."]}}